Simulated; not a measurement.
{"formula": "AgTaO3", "space_group": "R3c", "property": "relaxed structure and ground state", "method": {"name": "PBE0", "program": "dft", "in_general": "The crystal is relaxed with density functional theory in a plane-wave PAW code, using PBE0, a hybrid functional with a quarter of exact exchange, with spin. DFT starts from a learned potential's guess (PET-MAD or PET-OMat) where that lies near the starting structure, and from the starting structure too where the guess goes far. A few collinear magnetic orders are tried wherever a moment survives, and the relaxation keeps the starting symmetry unless such an order lowers it. All this is at 0 K, for perfectly ordered crystals, without zero-point energy, spin–orbit coupling, a Hubbard U or long-range dispersion forces. Here r²SCAN relaxes each crystal first and searches its magnetic orders. PBE0 then relaxes it again on a coarser k-mesh, and its energy is corrected to the usual mesh by the change that r²SCAN shows between the two. In HSE06, where we tested it, that leaves an error of about 2 meV per atom in an insulator, and up to 20 in a metal. Where both functionals give a crystal no moments and a gap of over 0.15 eV, and r²SCAN shows that the coarser mesh displaces its structure, that is corrected in the same way."}, "structure": {"cell": {"a": 5.532, "c": 13.76}, "sites": [["Ag", "6a", 0, 0, 0], ["Ta", "6a", 0, 0, 0.2511], ["O", "18b", -0.0005, 0.4474, 0.4975]], "relaxed_in": "PBE0", "starting_structure": "a measured one from the Crystallography Open Database", "before_relaxation": {"space_group": "R3c", "cell": {"a": 5.528, "c": 13.716}, "sites": [["Ag", "6a", 0, 0, 0], ["Ta", "6a", 0, 0, 0.2492], ["O", "18b", 0.0097, 0.4499, 0.4982]]}}, "values": {"volume_Å3_per_atom": 12.15, "density_g_per_cm3": 9.2, "formation_energy_eV_per_atom": -2.112, "band_gap_eV": 4.29, "least_direct_gap_eV": 4.37, "magnetic_order": "none"}, "measured": ["Measured at an unlisted temperature: a = 5.528 Å and c = 13.716 Å (Zeitschrift für Kristallographie 177, 53, 1986; COD 8103400). The relaxed volume is 0.5% larger. In the measured cell, the relaxed fractional coordinates put every atom within 0.06 Å of its measured place."], "notes_on_the_results": {"notes": ["Relaxed AgTaO₃: space group R3c, which is within 0.1 Å of space group R-3c, 10 atoms in the primitive cell, 12.15 Å³ per atom, 9.20 g/cm³", "Neighbours: Ag has 9 O (3 at 2.48, 3 at 2.78 and 3 at 2.84 Å) [3 more O at 3.06 Å]. Ta has 6 O (3 at 1.96 and 3 at 2.01 Å) [TaO₆ octahedron]. O has 2 Ta at 1.96 and 2.01 Å (163° apart) and 3 Ag (1 at 2.48, 1 at 2.78 and 1 at 2.84 Å). The shortest Ag–Ta distance is 3.39 Å, Ag–Ag 3.93 Å and Ta–Ta 3.93 Å.", "Formation energy: −2.112 eV per atom, from fcc Ag (space group Fm-3m), bcc Ta (space group Im-3m) and O₂ molecules.", "Magnetism: no moments.", "r²SCAN had relaxed the crystal to 12.12 Å³ per atom.", "Band gap (PBE0): 4.29 eV, indirect, from a point near k = (0.53, 0, 0.11) to the zone-boundary point k = (0, 0.5, 1). The least direct gap is 4.37 eV, at the zone-boundary point k = (0, 0.5, 1). On this structure r²SCAN's gap is 2.43 eV, and its least direct gap is 2.51 eV. Here k is in the reciprocal axes of the conventional cell."]}, "run_times": {"this_calculation": ["r²SCAN single point, 3 runs (10 atoms): from 4 s (50 k-points) to 8 s (7×7×7 k-mesh) on 4 vCPUs (AMD EPYC), summing to 18 s.", "r²SCAN relaxation (10 atoms, 4×4×4 k-mesh, 6 steps): 8 s on 4 vCPUs (AMD EPYC).", "r²SCAN relaxation (10 atoms, 7×7×7 k-mesh, 2 steps): 8 s on 16 vCPUs (AMD EPYC).", "PBE0 relaxation (10 atoms, 50 k-points, 5 steps): 32 s on 16 vCPUs (Intel Xeon).", "r²SCAN single point with band energies, 2 runs (10 atoms, 4×4×4 k-mesh): 6 s (bands at 18 k-points) and 8 s (bands at 62 k-points) on 4 vCPUs (AMD EPYC).", "PBE0 single point with band energies (10 atoms, 4×4×4 k-mesh, bands at 2 k-points): 25 s on 16 vCPUs (AMD EPYC).", "Together these used 20 vCPU-minutes."]}}